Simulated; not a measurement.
{"formula": "NaCa4(BO3)3", "space_group": "Ama2", "property": "electric field gradients and quadrupole couplings", "method": {"name": "r²SCAN", "program": "dft", "known_error": "In our tests on 74 crystals, 83 quadrupole couplings of various elements lay typically 10% from the measured ones, and within 25% four times in five, though small ones can be far off."}, "notes": ["The gradients are for atoms at rest. Vzz is the tensor's principal value of largest size. A coupling is the size of eQVzz/h, for the isotope's tabulated quadrupole moment Q (Stone, IAEA, INDC(NDS)-0833, 2021). A site's number counts its element's sites in the structure's order.", "The remaining notes are on the crystal's structure and ground state.", "The gap in r²SCAN is typically 20 to 30% too narrow, by our tests."], "caution": "Some of these results are doubtful; see the notes after them.", "structure": {"cell": {"a": 10.655, "b": 11.205, "c": 6.469}, "sites": [["Na", "4b", 0.25, 0.0727, 0.0051], ["Ca", "4a", 0, 0, 0.4318], ["Ca", "4b", 0.25, 0.3497, 0.205], ["Ca", "8c", 0.0282, 0.2861, 0.5719], ["B", "4a", 0, 0, 0.8558], ["B", "4b", 0.25, 0.1217, 0.4189], ["B", "4b", 0.25, 0.3286, 0.7792], ["O", "4a", 0, 0, 0.0672], ["O", "4b", 0.25, 0.0458, 0.5828], ["O", "4b", 0.25, 0.3602, 0.5744], ["O", "8c", 0.0284, 0.3964, 0.2506], ["O", "8c", 0.1389, 0.161, 0.3255], ["O", "8c", 0.1386, 0.3107, 0.885]], "relaxed_in": "r²SCAN", "starting_structure": "a measured one from the Crystallography Open Database"}, "values": {"sites": {"Na": {"Vzz_1e21_V_per_m2": 0.43, "asymmetry": 0.7, "isotope": "23Na", "quadrupole_coupling_size_MHz": 1.09, "highest_NQR_line_MHz": 0.587}, "Ca1": {"Vzz_1e21_V_per_m2": 3.84, "asymmetry": 0.53, "isotope": "43Ca", "quadrupole_coupling_size_MHz": 3.79, "highest_NQR_line_MHz": 0.788}, "Ca2": {"Vzz_1e21_V_per_m2": 2.56, "asymmetry": 0.36, "isotope": "43Ca", "quadrupole_coupling_size_MHz": 2.53, "highest_NQR_line_MHz": 0.534}, "Ca3": {"Vzz_1e21_V_per_m2": 2.19, "asymmetry": 0.31, "isotope": "43Ca", "quadrupole_coupling_size_MHz": 2.16, "highest_NQR_line_MHz": 0.459}, "B1": {"Vzz_1e21_V_per_m2": 2.61, "asymmetry": 0.03, "Vzz_axis": "at 90° to its shortest bond (to O)", "isotope": "11B", "quadrupole_coupling_size_MHz": 2.56, "highest_NQR_line_MHz": 1.28}, "B2": {"Vzz_1e21_V_per_m2": 2.59, "asymmetry": 0.25, "Vzz_axis": "at 89° to its shortest bond (to O)", "isotope": "11B", "quadrupole_coupling_size_MHz": 2.55, "highest_NQR_line_MHz": 1.29}, "B3": {"Vzz_1e21_V_per_m2": 2.62, "asymmetry": 0.09, "Vzz_axis": "at 89° to its shortest bond (to O)", "isotope": "11B", "quadrupole_coupling_size_MHz": 2.57, "highest_NQR_line_MHz": 1.29}, "O1": {"Vzz_1e21_V_per_m2": -5.54, "asymmetry": 0.59, "isotope": "17O", "quadrupole_coupling_size_MHz": 3.43, "highest_NQR_line_MHz": 0.97}, "O2": {"Vzz_1e21_V_per_m2": -6.38, "asymmetry": 0.53, "isotope": "17O", "quadrupole_coupling_size_MHz": 3.95, "highest_NQR_line_MHz": 1.13}, "O3": {"Vzz_1e21_V_per_m2": -5.75, "asymmetry": 0.81, "isotope": "17O", "quadrupole_coupling_size_MHz": 3.56, "highest_NQR_line_MHz": 0.971}, "O4": {"Vzz_1e21_V_per_m2": -5.14, "asymmetry": 0.94, "isotope": "17O", "quadrupole_coupling_size_MHz": 3.18, "highest_NQR_line_MHz": 0.85}, "O5": {"Vzz_1e21_V_per_m2": 5.12, "asymmetry": 0.89, "isotope": "17O", "quadrupole_coupling_size_MHz": 3.17, "highest_NQR_line_MHz": 0.855}, "O6": {"Vzz_1e21_V_per_m2": -5.16, "asymmetry": 0.85, "isotope": "17O", "quadrupole_coupling_size_MHz": 3.2, "highest_NQR_line_MHz": 0.867}}}, "ground_state": {"method": "r²SCAN", "program": "dft", "energy_above_hull_meV_per_atom": 3, "magnetic_order": "none"}, "notes_on_the_results": {"notes": ["By Löwdin's projections, B1's p orbital along the axis of Vzz holds 0.58 electrons, and the two across it 0.66 each on average; B2's p orbital along the axis of Vzz holds 0.57 electrons, and the two across it 0.65 each on average; B3's p orbital along the axis of Vzz holds 0.56 electrons, and the two across it 0.65 each on average. These counts move charge from anions to cations, so they compare only between sites with like neighbours, and to about 0.03 electron. In our tests an imbalance of under 0.2 electron followed the gradient poorly.", "Where the asymmetry is near 1, Vzz's sign and axis say little."]}, "run_times": {"this_property": ["r²SCAN single point with electric field gradients (34 atoms, 108 k-points): 22 s on 16 vCPUs (AMD EPYC).", "r²SCAN single point (34 atoms, 108 k-points): 22 s on 16 vCPUs (AMD EPYC).", "Together these used 12 vCPU-minutes."]}}